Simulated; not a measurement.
{"formula": "Rb2W3O9(TeO3)", "space_group": "P31c", "property": "elastic stiffness", "method": {"name": "r²SCAN, from the stresses under strains of about 1% with the atoms relaxed, at 0 K", "program": "dft", "known_error": "In our tests of r²SCAN on semiconductors and insulators without moments, the bulk modulus was typically 6% from the measured one (167 crystals), and the shear modulus 4%, mostly too high (57)."}, "notes": ["The constants are the independent ones, in Voigt's notation, with x along a and y in the plane of a and b.", "The first three moduli are a polycrystal's, as Hill's means of Reuss's and Voigt's bounds, and they give the sound speeds and the Debye temperature. The hydrostatic bulk modulus is a single crystal's, in the limit of zero pressure. The minimum conductivity is Cahill's estimate of what vibrations alone would carry in the same solid fully disordered, at high temperature, and isn't the crystal's.", "An elastically stable crystal can still have unstable vibrations.", "The values leave out spin–orbit coupling.", "The remaining notes are on the crystal's structure and ground state.", "In a wide-gap oxide of Ti, V, Nb, Ta, Mo or W, the gap in r²SCAN is typically 0 to 15% below the measured edge of absorption, by our tests.", "With spin–orbit coupling a gap in r²SCAN is usually too narrow, so it needn't be nearer the real one than the gap without."], "caution": "Some of these results are doubtful; see the notes after them.", "structure": {"cell": {"a": 7.315, "c": 12.216}, "sites": [["Rb", "2b", "1/3", "2/3", 0], ["Rb", "2b", "1/3", "2/3", 0.3826], ["W", "6c", 0.1452, 0.339, 0.7137], ["Te", "2a", 0, 0, 0.4549], ["O", "6c", 0.0881, 0.5487, 0.7534], ["O", "6c", 0.1273, 0.248, 0.2033], ["O", "6c", 0.1322, 0.2616, 0.8811], ["O", "6c", 0.1941, 0.3932, 0.5743]], "relaxed_in": "r²SCAN", "starting_structure": "a measured one from the Crystallography Open Database"}, "values": {"bulk_modulus_GPa": 57.5, "shear_modulus_GPa": 27.0, "young_modulus_GPa": 70.0, "poisson_ratio": 0.3, "elastically_stable": true, "elastic_constants_GPa": {"C11": 163, "C12": 65.4, "C13": 24.5, "C33": 54.7, "C44": 12.9, "C15": 3.1}, "density_g_per_cm3": 6.11, "hydrostatic_bulk_modulus_GPa": 47.1, "bulk_modulus_bounds_GPa": [47.1, 67.8], "shear_modulus_bounds_GPa": [21.2, 32.8], "universal_anisotropy_index": 3.2, "bulk_over_shear_modulus": 2.13, "young_moduli_along_x_y_z_GPa": [132, 132, 49.5], "linear_compressibilities_along_x_y_z_per_TPa": [2.67, 2.67, 15.9], "longitudinal_sound_speed_km_per_s": 3.91, "transverse_sound_speed_km_per_s": 2.1, "mean_sound_speed_km_per_s": 2.35, "debye_temperature_K": 279, "minimum_lattice_thermal_conductivity_W_per_m_K": 0.72}, "ground_state": {"method": "r²SCAN", "program": "dft", "energy_above_hull_meV_per_atom": 0, "magnetic_order": "none"}, "notes_on_the_results": {"notes": ["The crystal is so anisotropic that its polycrystal's moduli are only a rough guide.", "The remaining notes are on the crystal's structure and ground state.", "The crystal's relaxation moved far from the starting structure.", "The ground state's band edges weren't searched for again with spin–orbit coupling, so its gap with that may be too wide."]}, "run_times": {"this_property": ["r²SCAN relaxation in a fixed cell for the elastic constants, 5 runs (36 atoms, 48 k-points): from 25 s (4 steps) to 87 s (7 steps) on 16 vCPUs (AMD EPYC), summing to 5.9 min."]}}